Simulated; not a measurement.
{"formula": "SrCaZnSn", "space_group": "F-43m", "property": "Mössbauer parameters", "of": {"nucleus": "119Sn"}, "method": {"name": "r²SCAN", "program": "dft", "known_error": "In our tests its isomer shifts missed 27 measured ones by 0.12 mm/s on average, and its splittings were typically a quarter off, and too large for tin(II)."}, "notes": ["The parameters are for atoms at rest. Velocities are for the γ ray of 23.87 keV.", "The isomer shift is against CaSnO₃ or SnO₂, from the density at the nucleus by a straight line that is fitted to the measured shifts of 27 sites. How well it ranks similar crystals hasn't been tested.", "The values leave out spin–orbit coupling."], "caution": "The crystal's structure or ground state is in some doubt; see the notes after the results.", "values": {"sites": {"Sn": {"isomer_shift_mm_per_s": 1.99, "quadrupole_splitting_mm_per_s": 0}}}, "structure": {"cell": {"a": 7.749}, "sites": [["Sr", "4a", 0, 0, 0], ["Ca", "4b", 0.5, 0.5, 0.5], ["Zn", "4c", 0.25, 0.25, 0.25], ["Sn", "4d", 0.75, 0.75, 0.75]], "relaxed_in": "r²SCAN", "starting_structure": "a calculated one from the Alexandria database"}, "ground_state": {"method": "r²SCAN", "program": "dft", "energy_above_hull_meV_per_atom": 119, "magnetic_order": "none"}, "notes_on_the_results": {"notes": ["By Löwdin's projections, Sn's valence shell holds 1.41 s and 3.45 p electrons. These counts move charge from anions to cations, so they compare only between sites with like neighbours, and to about 0.03 electron. In a few test crystals an s electron was worth about +3.6 mm/s of shift, and a p electron −0.4.", "The remaining notes are on the crystal's structure and ground state.", "The ground state's bands, in r²SCAN, touch or overlap only slightly, and that functional can close a real gap."]}, "run_times": {"this_property": ["r²SCAN single point with electric field gradients, 2 runs (4 atoms): 18 s (15×15×15 k-mesh) and 36 s (21×21×21 k-mesh) on 4 vCPUs (AMD EPYC).", "r²SCAN single point (4 atoms, 12×12×12 k-mesh): 14 s on 4 vCPUs (AMD EPYC).", "Together these used 4.5 vCPU-minutes."]}}